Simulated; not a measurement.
{"formula": "SrCeO2I", "space_group": "Cmcm", "property": "orbital make-up of the electronic states", "method": {"name": "r²SCAN+U (U = 1 eV on Ce), with Löwdin's projections of the states", "program": "dft", "known_error": "We haven't tested it with a U on an f shell, and without a U another choice of orbitals often changes a share by 10 to 60% of itself, and typically moves a centre by 0.1 eV, or by 0.3 for an early metal's d and 0.7 for a metal's p."}, "notes": ["The DFT code projects the states on free atoms' orbitals, made orthogonal by Löwdin's method, and our own script averages over energy, so counts and shares are approximate.", "A shell's centre is the mean energy of the middle 80% of its filled states, over all its element's atoms, and its marks are the means around their 10% and 90% points. Its count includes its share of the bonds, so a formally empty shell has one too.", "What a shell has below the lowest energy that is counted, as in the 2s bands of N, O and F, is left out, so its count can be short.", "Energies are from the valence-band top, and states are counted down to −12 eV. A shell may have gaps between its marks, so its centre is a mean and needn't be a level. Weight in a distant band can pull a mark far out, and the centre too.", "The U lowers the filled states of the shell that it acts on and raises the empty ones, so these figures depend on its size.", "The shares of the highest filled and the lowest empty state are means over any states that are degenerate with them. Those within 0.3 eV can differ, since a flatter band nearby can outweigh that state.", "The empty d shell of Sr is projected on for the shares, and not for the counts.", "The d shells of Sr and Ce are wide enough to take in part of the neighbours' states, so their weight in the filled states can be too high.", "These states are calculated without spin–orbit coupling, which would split Ce 4f and I 5p.", "The remaining notes are on the crystal's structure and ground state.", "In our tests on UO₂, CeO₂ and CeF₃, the gap in r²SCAN+U was about 1 to 3 eV too narrow (against the measured gaps in Chen and Kaltsoyannis, J. Phys. Chem. C 126, 11426, 2022; Lukens et al., Chemical Science, 2023; and Itoh et al., Journal of Luminescence, 2009).", "r²SCAN+U can choose the wrong magnetic order, or give one to a crystal that really has none."], "caution": "Some of these results are doubtful; see the notes after them.", "values": {"filled_shells": {"Ce 5d": {"electrons_per_atom": 1.3, "centre_eV": -4.42, "lower_mark_eV": -5.2, "upper_mark_eV": -3.6}, "Ce 4f": {"electrons_per_atom": 1.2, "centre_eV": -0.51, "lower_mark_eV": -3.6, "upper_mark_eV": 0.0}, "O 2p": {"electrons_per_atom": 4.9, "centre_eV": -3.88, "lower_mark_eV": -4.8, "upper_mark_eV": -3.1}, "I 5p": {"electrons_per_atom": 5.6, "centre_eV": -4.38, "lower_mark_eV": -5.3, "upper_mark_eV": -3.4}}, "shares_within_0.3_eV_of_the_valence_band_top_percent": {"Ce 4f": 96, "Ce 5d": 2, "I 5p": 1, "O 2p": 1}, "shares_within_0.3_eV_of_the_conduction_band_bottom_percent": {"Ce 5d": 30, "Sr 4d": 20, "Ce 4f": 5, "O 2p": 3, "I 5p": 1, "the rest": 42}, "shares_of_the_highest_filled_state_percent": {"Ce 4f": 96, "I 5p": 2, "Ce 5d": 1, "O 2p": 1}, "shares_of_the_lowest_empty_state_percent": {"Ce 5d": 32, "Sr 4d": 20, "O 2p": 4, "Ce 4f": 3, "the rest": 41}, "other_spins_edge_below_the_valence_band_top_eV": 2.88, "other_spins_edge_above_the_conduction_band_bottom_eV": 0.03, "top_and_bottom_have_opposite_spins": false}, "structure": {"cell": {"a": 5.989, "b": 13.648, "c": 5.955}, "sites": [["Sr", "4c", 0, 0.0826, 0.25], ["Ce", "4c", 0, 0.4262, 0.25], ["O", "8e", 0.2643, 0, 0], ["I", "4c", 0, 0.7521, 0.25]], "relaxed_in": "r²SCAN+U (U = 1 eV on Ce)", "starting_structure": "a calculated one, made by putting other elements into a structure from the Materials Project or the Crystallography Open Database and relaxing it with the learned potential PET-OMat"}, "ground_state": {"method": "r²SCAN+U", "program": "dft", "energy_above_hull_meV_per_atom": 0, "magnetic_order": "ferromagnetic", "kind_of_order_is_decided_in_this_method": false}, "notes_on_the_results": {"notes": ["The rest of the states lies in shells that aren't named, such as most elements' outer s, or in no orbital, as between the atoms. At the conduction-band bottom it is so large that the named shells are a poor description. Most metals' empty p shells aren't projected on, so their neighbours' counts and shares take in part of that weight.", "The remaining notes are on the crystal's structure and ground state.", "The magnetic order is undecided, since the lowest states are too close to rank with confidence.", "The electrons with a U may settle in several states, and this is the lowest that a search found in this cell."]}, "run_times": {"this_property": ["r²SCAN+U single point with density of states, 2 runs (10 atoms, 5×5×5 k-mesh, 10×10×10 k-mesh for the density of states, spin-polarised): 67 s to 2.3 min each on 16 vCPUs.", "Of these, the runs added for the analysis of the shells (methods run: r²SCAN+U) used 18 vCPU-minutes.", "Of these, the runs added for the analysis of the band edges (methods run: r²SCAN+U) used 37 vCPU-minutes.", "A calculation may also rest on runs that weren't added for it."]}}